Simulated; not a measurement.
{"formula": "C6H3N2SBr", "space_group": "P-1", "property": "point defect", "of": {"defect": "N vacancy", "site": ["N", "2i", 0.3053, 0.7253, 0.9374]}, "method": {"name": "DD-RSH-CAM supercell at one k-point, with the atoms held where r²SCAN+rVV10 left them after a search in PBEsol, and corrected for its size", "program": "VASP 6.6.1, with our DFT code for the band gap and the permittivities, and pydefect 0.10.1 for the correction", "known_error": "Seven anion vacancies' levels were 0.2 eV from measured ones on average."}, "notes": ["Charges from +3 to −1 were calculated, in a supercell of 104 atoms whose images lie 11.3 Å apart. There, at one mean-value k-point, away from Γ, VASP relaxed 15 defect structures with PBEsol, and then, with r²SCAN+rVV10, the best at each charge that the defect held. A relaxation stops, often at its first step in the second functional, once it is predicted to gain under 4 meV more in the first or 8 meV in the second, and that gain is counted. One that runs out of steps may have up to 50 meV left. The size correction (after Kumagai and Oba) uses a static permittivity of 2.6 to 4.1 by axis. Of two sites it is on the one that is lowest at a charge of +1, by 0.09 eV in PBEsol. Its other charges were started only there, and on another site its levels may differ.", "The remaining notes are on the crystal's structure and ground state.", "In a crystal of molecules, the gap in r²SCAN+rVV10 was typically 35 to 45% narrower than by G₀W₀ in our tests."], "caution": "Some of these results are doubtful; see the notes after them.", "structure": {"cell": {"a": 6.982, "b": 7.142, "c": 7.582, "alpha": 68.84, "beta": 76.25, "gamma": 69.36}, "sites": [["C", "2i", 0.1661, 0.0702, 0.2378], ["C", "2i", 0.1914, 0.2553, 0.0927], ["C", "2i", 0.2012, 0.8892, 0.1953], ["C", "2i", 0.2539, 0.2609, 0.9057], ["C", "2i", 0.2625, 0.8874, 0.0043], ["C", "2i", 0.2908, 0.0762, 0.8589], ["H", "2i", 0.1224, 0.0733, 0.3839], ["H", "2i", 0.1641, 0.3949, 0.1322], ["H", "2i", 0.2769, 0.4016, 0.7961], ["N", "2i", 0.3053, 0.7253, 0.9374], ["N", "2i", 0.3563, 0.0499, 0.6852], ["S", "2i", 0.378, 0.8088, 0.7125], ["Br", "2i", 0.1789, 0.6375, 0.3869]], "relaxed_in": "r²SCAN+rVV10", "starting_structure": "a measured one from the Crystallography Open Database"}, "values": {"host_band_gap_eV": 4.47, "stable_charges": [1, 0, -1], "transition_levels": [{"charges": "+1/0", "above_valence_band_eV": 0.18, "below_conduction_band_eV": 4.29}, {"charges": "0/-1", "above_valence_band_eV": 3.54, "below_conduction_band_eV": 0.94}]}, "ground_state": {"method": "r²SCAN+rVV10", "program": "our DFT code", "energy_above_hull_meV_per_atom": 332, "magnetic_order": "none"}, "notes_on_the_results": {"notes": ["VASP then ran DD-RSH-CAM on three of the defect's structures and on the perfect cell, with the atoms held. Those are the states that were stable in r²SCAN or might become so, and the hybrid hasn't tested any other charge. The valence-band top is the perfect cell's highest level, moved by r²SCAN's step from its k-point to the true top, and the gap of 4.5 eV is DD-RSH-CAM's by our DFT code. DD-RSH-CAM's share of exact exchange falls from 100% at short range to 30% at long range, which is the inverse of the crystal's electronic permittivity, and is half way between at 0.4 Å.", "As the Fermi level rises through the gap, the defect's charge goes from +1 to 0, then −1. (+1/0) lies 0.18 eV above the valence-band top and 4.29 eV below the conduction-band bottom. (0/−1) lies 3.54 eV above the valence-band top and 0.94 eV below the conduction-band bottom.", "Counting from the valence-band top, the study from r²SCAN+rVV10's energies, in HSE06's gap of 3.2 eV, has (+1/0) at 0.06 eV; (0/−1) at 2.56 eV. That puts (+1/0) 3.19 eV and (0/−1) 0.68 eV below HSE06's conduction-band bottom.", "At a charge of +1, its nearest C (at first 1.34 Å away) moves about 0.3 Å outwards, and its nearest S (at first 1.61 Å away) moves about 0.5 Å inwards. At a charge of 0, with one unpaired electron and 43% of the atoms' spin on one N, its nearest C (at first 1.34 Å away) moves about 0.1 Å outwards, and its nearest S (at first 1.61 Å away) moves about 0.5 Å inwards. At a charge of −1, its nearest C (at first 1.34 Å away) moves about 0.05 Å inwards, and its nearest S (at first 1.61 Å away) moves about 0.55 Å inwards.", "At a charge of +1, DD-RSH-CAM leaves a force of 1.5 eV/Å, net of any in the perfect cell, on an atom, so that state might gain up to some tenths of an eV by relaxing."]}, "run_times": {"this_property": ["Our DFT code, r²SCAN DFPT permittivity and Born charges with their ground state (26 atoms, 48 k-points, further k-points of its own for the field's response): 22 s on 16 vCPUs (Intel Xeon).", "Our DFT code, RPA@r²SCAN dielectric matrix at one q-point with its ground state (26 atoms, 2 k-points, 1,365 empty bands, 150 eV screening cutoff): 44 s on 16 vCPUs (Intel Xeon).", "Our DFT code, DD-RSH-CAM single point (26 atoms, 36 k-points): 3.6 min on 16 vCPUs (Intel Xeon).", "Our DFT code, DD-RSH-CAM's screened stand-in single point with band energies (26 atoms, 36 k-points, bands at 3 k-points): 3.4 min on 16 vCPUs (Intel Xeon).", "Our DFT code, r²SCAN single point, 2 runs (26 atoms): 5 s (36 k-points) and 12 s (120 k-points) on 16 vCPUs (AMD EPYC).", "Our DFT code, r²SCAN single point with band energies, 4 runs (26 atoms): from 7 s (36 k-points, bands at 44 k-points) to 12 s (36 k-points, bands at 145 k-points) on 16 vCPUs, summing to 36 s.", "Our DFT code, HSE06 single point with band energies (26 atoms, 36 k-points, bands at 3 k-points): 2.4 min on 16 vCPUs (Intel Xeon).", "Our DFT code, r²SCAN DFPT Γ-point phonons, permittivity and Born charges with their ground state (26 atoms, 48 k-points, further k-points of its own for the field's response): 69 s on 16 vCPUs (Intel Xeon).", "pydefect, finite-size charge corrections, 16 runs: 2 to 3 s each on 4 vCPUs (AMD EPYC), summing to 42 s.", "Its runs, timed or not, include those on the perfect crystal, and the semilocal search for the defect's structures."]}}